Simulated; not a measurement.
{"fragment": "MoCl4", "formula": "MoCl4", "covered_by": "Cl*, 8 in the cell, or 7.2 a nm²", "face": "Mo(321)", "about": "Part of a network of reactions for the thermal atomic layer deposition of Mo on itself. The slab was cut from the crystal at rev-vdW-DF2's lattice (a = 3.149 Å), and is 8.2 Å thick, with its lowest 45% of atoms held. It has narrow (110) terraces, between close-packed steps. In rev-vdW-DF2's tests of this slab with Cl, CO and an adatom, a finer k-mesh than the energies' moved an energy of adsorption by up to 0.02 eV (0.9%), a wider cell (where the site was the same) by 0.010 eV (0.5%), and more held layers by 0.007 eV (0.4%), where the percentages are of those energies' mean size.", "method": "Plane-wave PAW DFT in our DFT code. rev-vdW-DF2 made the structures and vibrations, from starts that learned potentials proposed, and r²SCAN+rVV10, optB88-vdW and RPBE are single points on those structures. optB88-vdW is close kin to rev-vdW-DF2, so their agreement shows little. RPBE has no dispersion, so it binds large fragments too weakly, to the slab and to each other. A star marks what is adsorbed. Energies are electronic, with no zero-point energy unless they say so. PET-MAD ran with D3 dispersion. The slab is Mo66, with its lowest 30 atoms held, in a cell of 1.11 nm² by 25 Å, with a dipole correction. Its k-mesh is 2×2 shifted for structures and 3×3 for energies, which are extrapolated from a Gaussian smearing of 0.2 eV. Each energy had a search for lower electronic states. rev-vdW-DF2's also tested for a magnet, and the other methods have spin only where it found one. In a bond or a structure the slab's atoms are marked (s) and the layer's (l), and z is from the slab's highest atom under the layer alone. Atoms count as bonded within 1.22 times the sum of their covalent radii plus 0.1 Å, and hollows of different stacking aren't told apart. Wavenumbers are with the slab held still, so by the reduced mass the stretch of a bond to one of its atoms is too low, by up to about half where that atom is much the lighter. The layer is held still too, so the stretch of a heavy atom's bond to one of its light atoms can be several times too low. The layer's copies are spectators, and whatever the equation names is added to them. Every structure has that same count, which stay whole on the slab but are arranged anew, and its energy is taken against the layer alone, as its own search arranged it, which needn't be the lowest way. What is added can squeeze the spectators into the rest of a small cell, which can cost more than on a wide face at this coverage. Only a metal atom that is added, bare or in a complex, may bond to spectators, and not if one of its ligands is their like. Any other bond to one counts as another species, and so as another step. Whether such a layer would form, or last at a process's temperature, isn't tested here.", "the_layer_alone_in_rev-vdW-DF2": {"copies_by_their_bonds": {"Cl to 2 Mo": 5, "Cl to 3 Mo": 3}}, "known_errors": ["Against 9 binding energies of H, O and small molecules on Ru, Rh and Ir, derived from measurements, the mean absolute error was 0.33 eV (29% of the mean size) in rev-vdW-DF2, 0.49 (43%) in r²SCAN+rVV10, 0.33 (29%) in optB88-vdW and 0.29 (25%) in RPBE. In rev-vdW-DF2, all of them were too strong. RPBE's error is mostly that of NH₃ and two alkanes, which it binds too weakly or not at all. In rev-vdW-DF2, 7 differences between them of over 0.2 eV (0.61 on average) were 25% off, and 100% had the right sign. So rev-vdW-DF2 missed our pass mark (0.2 eV and 25%, with differences under 50% off and 85% right in sign). Trends between faces are barely tested. No measured case had a halogen, a precursor or a large ligand, or was on Mo or a compound.", "In all 26 whole reactions that were checked against tabulated enthalpies (of metal halides, carbonyls and RuO₄), all four methods put the way from the gaseous precursor to the film too far uphill, by a mean 1.6 to 1.9 eV a molecule (47% to 57% of the mean size). Their spread doesn't show this error, and how it's shared among the steps is unknown.", "That check is of clean faces. Among spectators only two values were checked, water's binding among O on Ru and CO's barrier to burning among O on Rh (with 0.44 of a layer, against the measured 0.5), and the mean absolute error was 0.18 eV (20% of the mean size) in rev-vdW-DF2, 0.33 (37%) in r²SCAN+rVV10, 0.18 (21%) in optB88-vdW and 0.27 (30%) in RPBE. These are too few for a pass.", "A lower arrangement may exist. A fragment that is no step's reactant has seldom had such a start.", "Of 161 random states and tops on covered faces, a search twice as long from another seed found one lower by over 0.1 eV for 29 (18%), by 1.12 eV at most, and only a higher one for 25. It found one for 1 of the 2 that had none.", "In 14 random cases with no spin in the narrower cells, VASP's r²SCAN+rVV10 gave the saddles' heights over their two ends within 0.008 eV of this program's on average (1.0% of their mean size), and 0.04 eV at worst."], "search": "The learned potential PET-MAD relaxed 56 starts, and then 64 changes to the lowest. The starts brought the free molecule down onto the layer or into a hole in it, or took its poses from the clean face, so a lower form may lie behind a barrier. Some were set aside, as it bonded to a spectator (11 starts); it broke up (9 starts). Another learned potential relaxed the lowest again. DFT relaxed 6 of the proposed structures. The given state is from one that was taken from the path of a step.", "reaction": "MoCl4(g) → MoCl4*", "its_energy_eV": {"covered": {"rev-vdW-DF2": -3.32, "r²SCAN+rVV10": -3.45, "optB88-vdW": -2.9, "RPBE": 0.21, "range": "3.66 eV, 148% of their mean size (0.55 eV without RPBE)", "signs": "differ, but only by RPBE's"}, "clean": {"rev-vdW-DF2": -5.97, "r²SCAN+rVV10": -6.21, "optB88-vdW": -5.9, "RPBE": -3.86}}, "rise_from_the_clean_face_eV": {"rev-vdW-DF2": 2.65, "r²SCAN+rVV10": 2.76, "optB88-vdW": 3.0, "RPBE": 4.07, "range": "1.42 eV, 46% of their mean size (0.35 eV without RPBE)", "signs": "agree"}, "entrance": "PET-MAD pressed the molecule through the layer onto the slab and lifted it off in several ways, and DFT relaxed only the highest point of the lowest one or two, with the height of its centre held and springs that keep its bonds from stretching far, which can raise it. A point whose layer then moved by over 0.8 Å is passed over, so the easiest way in may be lower. It lay 3.8 Å from the slab, and at 0.86 eV against the free molecule in rev-vdW-DF2. It was still 1.6 Å above the layer there, so that energy probably comes from bending the molecule or rearranging the layer, which weren't told apart. It may be a real cost of getting ready to bind, or may be the search's.", "in_rev-vdW-DF2": {"bonded": "Mo to 6 Mo; Cl to 3 Mo (×2); Cl to 1 Mo; Cl to 2 Mo", "bonded_on_the_clean_face": "Mo to 4 Mo; Cl to 2 Mo (×3); Cl to 1 Mo", "bonds_to_the_slab_Å": {"Mo1–Mo(s)": [2.48, 2.71, 2.75, 2.76, 2.83, 3.32], "Cl2–Mo(s)": [2.61, 2.71, 2.76], "Cl3–Mo(s)": [2.56, 2.69, 2.79], "Cl4–Mo(s)": [2.5], "Cl5–Mo(s)": [2.57, 2.6]}, "own_bonds_Å": {"Mo1–Cl2": 2.7, "Mo1–Cl3": 2.69, "Mo1–Cl4": 2.41, "Mo1–Cl5": 2.54}, "bader_charge_e": -1.53, "bader_charges_e": {"Mo1": 0.65, "Cl2": -0.56, "Cl3": -0.57, "Cl4": -0.53, "Cl5": -0.52}, "work_function_eV": {"the_layer_alone": 5.08, "with_it": 4.9}, "wavenumbers_cm-1": "74 102 111 131 141 148 166 187 197 204 209 216 224 265 308", "to_the_nearest_spectators_Å": ["Cl2–Cl(l) 3.01", "Cl3–Cl(l) 3.09", "Cl5–Cl(l) 3.09"], "structure_Å": "Mo1 0.00 0.00 0.59; Cl2 1.05 2.30 1.53; Cl3 -2.24 1.43 1.02; Cl4 2.16 -0.63 1.46; Cl5 -1.35 -1.35 2.26; Mo(s) -0.64 -0.22 -1.79; Mo(s) 1.29 -2.07 -1.66; Mo(s) 2.33 0.26 -0.86; Mo(s) 0.39 2.17 -0.99; Mo(s) -2.53 -0.91 0.02; Mo(s) -0.71 -2.69 0.13; Mo(s) 1.05 4.50 -0.13; Mo(s) 3.22 2.62 -0.05; Mo(s) -2.62 1.56 -1.63; Mo(s) -4.76 0.93 -0.07; Cl(l) -0.80 4.67 1.58; Cl(l) -3.72 4.10 0.57; Cl(l) 0.88 -3.46 1.90"}, "doubts": ["Some of these results are doubtful; see the notes after them."], "notes_on_the_results": {"doubts": ["In rev-vdW-DF2 2 of 6 starts of MoCl4* didn't stay as they were. The lowest of those became MoCl3* + Cl*, 0.35 eV below the given state, which may be short-lived.", "On PET-MAD 10 of 56 starts of MoCl4* broke up, so it may split where it reaches the slab, as most of those starts put it in a ready hole in the layer. Its state is only the lowest that stayed whole.", "In rev-vdW-DF2 1 of 5 starts of MoCl4* on the clean face didn't stay as they were. The lowest of those became MoCl2* + 2 Cl*, 1.58 eV below the given state, which may be short-lived.", "On PET-MAD 82 of 112 starts of MoCl4* on the clean face broke up, so it may split as it lands. Its state is only the lowest that stayed whole."]}, "run_times": ["a search for a fragment's layers with the learned potential PET-MAD (84 atoms): 1,745 s on 16 vCPUs (AMD EPYC).", "anneals by molecular dynamics, and relaxations with a learned potential, and not DFT (74 atoms): 164 s on one shared H100.", "relaxations with a learned potential, and not DFT, 2 runs (74 to 79 atoms): 1 s each on one shared H100.", "rev-vdW-DF2 relaxation of a slab in our DFT code, 11 runs (74 to 79 atoms): 88 to 537 s each on 16 vCPUs (AMD EPYC, Intel Xeon).", "rev-vdW-DF2 single point on a slab in our DFT code, with a search for lower electronic states, 6 runs (74 to 79 atoms): 23 to 1,236 s each on 16 vCPUs (AMD EPYC, Intel Xeon).", "a search for a fragment's poses with the learned potential PET-MAD (71 atoms): 884 s on 16 vCPUs (AMD EPYC).", "a search for a fragment's poses among spectators with the learned potential PET-MAD (79 atoms): 511 s on 16 vCPUs (Intel Xeon).", "r²SCAN+rVV10 single point on a slab in our DFT code, with a search for lower electronic states, 4 runs (74 to 79 atoms): 159 to 1,289 s each on 16 vCPUs (AMD EPYC, Intel Xeon).", "optB88-vdW single point on a slab in our DFT code, with a search for lower electronic states, 4 runs (74 to 79 atoms): 78 to 619 s each on 16 vCPUs (AMD EPYC, Intel Xeon).", "RPBE single point on a slab in our DFT code, with a search for lower electronic states, 4 runs (74 to 79 atoms): 43 to 312 s each on 16 vCPUs (AMD EPYC, Intel Xeon).", "rev-vdW-DF2 force constants of an adsorbate by finite differences in our DFT code (79 atoms): 693 s on 16 vCPUs (Intel Xeon).", "rev-vdW-DF2 relaxation with a molecule's height held in our DFT code, with the learned potential PET-MAD choosing the steps, 2 runs (79 atoms): 419 to 472 s each on 16 vCPUs (AMD EPYC, Intel Xeon)."]}